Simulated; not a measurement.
{"material": "amorphous Al₅₃Mg₄₇ oxynitride with 47% N", "family": "silicate glasses and oxynitrides", "design": {"base": "Al", "second": "Mg", "second_percent": 47, "third": null, "third_percent": 0, "fourth": null, "fourth_percent": 0, "nitrogen": 47}, "nominal_atomic_percent": {"Al": 26.18, "Mg": 23.22, "N": 23.78, "O": 26.82}, "method": "One cell of this glass, which learned potentials quenched from the melt and DFT then relaxed. One cell's values scatter about the glass's. Springs kept the hot anions from pairing. So fast a quench leaves more disorder than a real glass has, and the composition may really crystallise or unmix. VASP then calculated the cells in r²SCAN+rVV10 at one k-point, without spin. A cell counts as relaxed if no force is over 0.15 eV/Å. A learned potential proposes how the ions follow a strain or a field, and directions in which it slides are pinned. That can leave one cell's modulus a fifth too high. The moduli are Voigt's averages, an upper bound. Neighbours are counted within 1.32 times the cation's usual distance to its three nearest anions, and their means are over the cations. The mean bond length averages each kind of bond's median. The formation energy is from the elements' crystals and molecules, whose runs had their own cutoff and k-meshes, with no correction. The electrons' responses are plain r²SCAN's. The spectrum is of independent electrons on a finer mesh, with the empty bands raised by HSE06's shift. Tauc's line is fitted where α is 30,000 to 200,000 per cm, and no gap is given where it ends well below the cells' lowest transitions. The index is at 633 nm, from ε∞ in a finite field, with that spectrum's dispersion.", "check_against_measurements": {"summary": "Against measurements on dense films and bulk glasses of oxides and oxynitrides, this method's mean error, and its root-mean-square error in a change, were: density 1% low and 5% (45 cases); Young's modulus 18% low and 21% (29 cases); index 1% high and 3% (34 cases); dielectric constant κ 3% low and 37% (76 cases); Tauc gap 13% low and 23% (31 cases, and 1 with no value). Over amorphous materials of all sorts, they were 1% high and 2% for 50 bond lengths, and 1% high and 13% for 53 coordination numbers. No formation energy or thermal conductivity was compared.", "properties": {"density": {"bar": "met", "least_change_taken_as_resolved": "12%"}, "Young's modulus": {"bar": "missed, with an error in a change of 21% (23% among films), against a bar of 11% and 64% for predicting no change", "least_change_taken_as_resolved": "26%"}, "refractive index": {"bar": "missed, with an error in a change of 4.1% among films, against a bar of 3.5% and 19% for predicting no change", "least_change_taken_as_resolved": "7%"}, "dielectric constant κ": {"bar": "missed, with an error in a change of 37% (45% among films), against a bar of 15% and 90% for predicting no change", "least_change_taken_as_resolved": "57%"}, "Tauc gap": {"bar": "missed, with an error in a change of 23%, against a bar of 9% and 39% for predicting no change", "least_change_taken_as_resolved": "26%"}, "mean bond length": {"bar": "missed, with an error in a change of 2.7% among films, against a bar of 2% and 22% for predicting no change", "least_change_taken_as_resolved": "4%"}, "mean coordination number": {"bar": "missed, with an error in a change of 13% (15% among films), against a bar of 10% and 69% for predicting no change", "least_change_taken_as_resolved": "17%"}}}, "atoms_in_the_cell": {"Al": 26, "Mg": 23, "N": 24, "O": 26}, "density_g_per_cm3": 2.934, "youngs_modulus_gpa": 170.108, "mean_coordination": 4.286, "mean_bond_length_angstrom": 1.96, "formation_energy_ev_per_atom": -2.128, "static_dielectric_constant": 9.849, "refractive_index": 1.893, "tauc_gap_ev": 3.422, "bulk_modulus_gpa": 126.279, "shear_modulus_gpa": 66.684, "electronic_dielectric_constant": 3.462, "hse06_gap_between_levels_at_gamma_ev": 3.467, "failures": [], "structure_from_the_learned_potential": {"cubic_cell_side_angstrom": 10.45, "positions_angstrom": {"Al": [[8.612, 10.028, 6.238], [1.597, 5.794, 0.994], [6.542, 3.332, 6.373], [3.356, 7.856, 4.568], [0.313, 7.41, 6.299], [6.778, 0.827, 8.691], [5.064, 6.548, 9.272], [2.571, 3.442, 0.032], [2.933, 0.486, 2.056], [1.933, 8.298, 9.335], [5.26, 0.01, 6.368], [3.044, 0.42, 5.051], [8.89, 10.257, 9.841], [9.493, 4.727, 2.548], [6.687, 6.52, 3.139], [4.922, 3.702, 8.386], [9.849, 4.306, 10.095], [0.21, 1.812, 5.074], [9.953, 7.318, 9.607], [0.487, 9.04, 1.561], [3.877, 5.49, 2.89], [9.221, 4.415, 5.654], [4.845, 8.309, 1.684], [7.438, 1.066, 4.454], [1.316, 0.851, 10.04], [3.544, 5.096, 5.943]], "Mg": [[6.288, 6.082, 6.258], [5.271, 4.254, 0.947], [1.939, 5.926, 8.451], [0.318, 9.64, 4.31], [7.657, 4.828, 8.64], [6.986, 3.675, 3.282], [8.977, 7.283, 4.083], [4.409, 2.798, 4.849], [4.261, 9.45, 9.815], [1.02, 10.288, 7.525], [7.879, 2.507, 0.41], [5.902, 0.883, 1.552], [1.327, 5.569, 4.425], [4.322, 8.061, 7.18], [2.354, 3.153, 2.872], [0.14, 1.787, 1.843], [1.577, 3.283, 7.729], [9.38, 2.087, 7.775], [6.112, 8.994, 4.19], [3.644, 1.094, 8.227], [6.861, 8.627, 8.905], [8.02, 9.471, 1.892], [7.716, 6.736, 0.611]], "N": [[8.256, 6.04, 2.433], [4.963, 4.249, 6.612], [3.861, 7.322, 2.887], [1.356, 0.427, 5.647], [2.078, 1.872, 0.992], [0.995, 7.607, 0.421], [4.333, 10.026, 1.306], [3.215, 4.685, 1.332], [3.122, 4.488, 4.252], [3.371, 2.938, 8.908], [0.586, 7.723, 8.095], [9.141, 0.808, 4.987], [8.513, 0.11, 8.012], [10.299, 0.09, 0.522], [4.201, 9.372, 5.261], [6.395, 2.468, 4.789], [2.384, 10.074, 9.116], [5.75, 4.883, 9.561], [8.956, 5.846, 9.782], [5.376, 10.115, 8.193], [3.421, 7.299, 8.9], [1.189, 4.628, 9.923], [7.767, 4.63, 6.651], [7.305, 0.545, 0.014]], "O": [[2.01, 5.013, 6.798], [6.308, 2.391, 7.983], [4.149, 6.743, 5.756], [0.7, 1.627, 8.528], [6.511, 8.142, 2.356], [9.532, 8.583, 5.715], [10.071, 5.988, 5.377], [5.641, 5.135, 2.831], [5.655, 7.754, 0.034], [1.611, 7.617, 5.019], [6.956, 7.203, 4.738], [10.358, 3.13, 6.325], [9.651, 8.748, 2.799], [0.694, 5.406, 2.521], [0.693, 2.465, 3.543], [6.87, 10.137, 5.687], [9.491, 3.441, 1.258], [4.064, 1.345, 6.264], [6.944, 0.138, 3.061], [8.759, 3.183, 9.227], [3.427, 1.42, 3.57], [8.87, 3.914, 3.989], [1.623, 9.873, 2.667], [8.551, 8.469, 10.097], [6.052, 7.212, 7.863], [6.377, 2.804, 1.594]]}}, "structure_relaxed_by_dft": {"cubic_cell_side_angstrom": 10.444, "positions_angstrom": {"Al": [[8.607, 10.008, 6.235], [1.589, 5.787, 0.991], [6.534, 3.329, 6.369], [3.354, 7.861, 4.565], [0.31, 7.403, 6.29], [6.775, 0.82, 8.678], [5.067, 6.547, 9.263], [2.566, 3.44, 0.036], [2.93, 0.495, 2.056], [1.929, 8.294, 9.326], [5.262, 0.037, 6.351], [3.038, 0.427, 5.044], [8.888, 10.252, 9.833], [9.481, 4.71, 2.546], [6.687, 6.519, 3.135], [4.923, 3.698, 8.384], [9.841, 4.295, 10.086], [0.209, 1.813, 5.069], [9.948, 7.309, 9.603], [0.49, 9.028, 1.561], [3.871, 5.493, 2.893], [9.219, 4.408, 5.647], [4.838, 8.307, 1.683], [7.441, 1.06, 4.455], [1.323, 0.852, 10.037], [3.541, 5.106, 5.946]], "Mg": [[6.282, 6.076, 6.251], [5.258, 4.258, 0.95], [1.946, 5.924, 8.456], [0.313, 9.638, 4.305], [7.654, 4.822, 8.632], [6.969, 3.666, 3.288], [8.978, 7.272, 4.078], [4.389, 2.81, 4.864], [4.26, 9.422, 9.805], [1.032, 10.298, 7.524], [7.863, 2.509, 0.398], [5.904, 0.878, 1.555], [1.327, 5.558, 4.414], [4.338, 8.078, 7.179], [2.349, 3.159, 2.861], [0.138, 1.778, 1.847], [1.577, 3.277, 7.731], [9.374, 2.085, 7.763], [6.11, 8.994, 4.185], [3.651, 1.09, 8.227], [6.86, 8.622, 8.903], [8.022, 9.454, 1.873], [7.704, 6.728, 0.606]], "N": [[8.257, 6.037, 2.429], [4.957, 4.249, 6.61], [3.845, 7.324, 2.881], [1.352, 0.433, 5.645], [2.081, 1.872, 0.995], [0.996, 7.594, 0.419], [4.33, 10.024, 1.305], [3.21, 4.688, 1.333], [3.12, 4.491, 4.255], [3.376, 2.933, 8.916], [0.587, 7.711, 8.09], [9.141, 0.805, 4.997], [8.504, 0.105, 8.007], [10.3, 0.083, 0.522], [4.206, 9.38, 5.247], [6.376, 2.45, 4.792], [2.383, 10.068, 9.11], [5.751, 4.882, 9.556], [8.95, 5.838, 9.772], [5.372, 10.099, 8.176], [3.426, 7.309, 8.902], [1.189, 4.62, 9.916], [7.764, 4.621, 6.643], [7.301, 0.542, 0.009]], "O": [[2.015, 5.001, 6.807], [6.293, 2.382, 7.976], [4.138, 6.754, 5.762], [0.695, 1.628, 8.53], [6.501, 8.137, 2.354], [9.522, 8.566, 5.704], [10.071, 5.978, 5.371], [5.635, 5.138, 2.83], [5.655, 7.76, 0.033], [1.609, 7.623, 5.019], [6.949, 7.201, 4.737], [10.358, 3.129, 6.322], [9.646, 8.74, 2.797], [0.692, 5.384, 2.516], [0.694, 2.468, 3.541], [6.868, 10.125, 5.678], [9.477, 3.428, 1.255], [4.039, 1.351, 6.266], [6.97, 0.14, 3.048], [8.752, 3.174, 9.217], [3.424, 1.43, 3.566], [8.858, 3.902, 3.987], [1.618, 9.876, 2.664], [8.544, 8.466, 10.102], [6.057, 7.205, 7.858], [6.368, 2.804, 1.592]]}}, "run_times": ["melt and quench on the learned potential PET-MAD-S 1.6 (with VASP's single points, to correct its pressure), 6 runs (97 to 101 atoms): 6,075 to 8,421 s each on 4 vCPUs (AMD EPYC).", "r²SCAN+rVV10 relaxation in VASP, 6 runs (97 to 101 atoms): 258 to 775 s each on 16 vCPUs (AMD EPYC).", "r²SCAN response to a field in VASP, 4 runs (97 to 101 atoms): 527 to 867 s each on 16 vCPUs (AMD EPYC, Intel Xeon).", "r²SCAN+rVV10 force constants in VASP, 4 runs (97 to 101 atoms): 465 to 689 s each on 16 vCPUs (AMD EPYC, Intel Xeon).", "r²SCAN+rVV10 elastic constants in VASP, 6 runs (97 to 101 atoms): 676 to 956 s each on 16 vCPUs (AMD EPYC, Intel Xeon).", "HSE06 levels in VASP, 4 runs (97 to 101 atoms): 112 to 142 s each on 16 vCPUs (AMD EPYC, Intel Xeon).", "r²SCAN optical spectrum in VASP, 4 runs (97 to 101 atoms): 405 to 451 s each on 16 vCPUs (AMD EPYC)."]}